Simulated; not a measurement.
{"formula": "Fe4CoB2P", "space_group": "I4/mcm", "property": "orbital make-up of the electronic states", "method": {"name": "r²SCAN, with Löwdin's projections of the states", "program": "our DFT code", "known_error": "In our tests on 61 crystals, our DFT code and VASP agreed within 0.05 eV on a centre and 1 point on a share nine times in ten, but another choice of orbitals often changes a share by 10 to 60% of itself, and typically moves a centre by 0.1 eV, or by 0.3 for an early metal's d and 0.7 for a metal's p."}, "notes": ["Our DFT code projects the states on free atoms' orbitals, made orthogonal by Löwdin's method, and our own script averages over energy, so counts and shares are approximate.", "A shell's centre is the mean energy of the middle 80% of its filled states, over all its element's atoms, and its marks are the means around their 10% and 90% points. Its count includes its share of the bonds, so a formally empty shell has one too.", "Energies are from the Fermi level, and states are counted down to −12 eV, or −17 for B 2p and P 3p. A shell may have gaps between its marks, so its centre is a mean and needn't be a level. Weight in a distant band can pull a mark far out, and the centre too.", "Densities of states are of both spins, and are converged to about 5%, except beside narrow peaks and in dips. Those at the Fermi level are averaged over about 0.1 eV, so beside a steep edge they take in its tail.", "The rest of the states lies in shells that aren't named, such as most elements' outer s, or in no orbital, as between the atoms. Most metals' empty p shells aren't projected on, so their neighbours' counts and shares take in part of that weight.", "The remaining notes are on the crystal's structure and ground state.", "r²SCAN puts the magnetic metals Cr, Fe and Co too low in energy beside many of their compounds, so one that has been made can seem unstable, most of all where that element is among its competing phases.", "r²SCAN can give a metal moments that are too large, or that the real one lacks, and can choose the wrong order."], "values": {"filled_shells": {"Fe 3d": {"electrons_per_atom": 6.8, "centre_eV": -2.87, "lower_mark_eV": -5.6, "upper_mark_eV": -0.8}, "Co 3d": {"electrons_per_atom": 7.8, "centre_eV": -2.69, "lower_mark_eV": -5.4, "upper_mark_eV": -0.6}, "B 2p": {"electrons_per_atom": 2.8, "centre_eV": -5.13, "lower_mark_eV": -9.0, "upper_mark_eV": -2.0}, "P 3p": {"electrons_per_atom": 3.8, "centre_eV": -5.97, "lower_mark_eV": -7.9, "upper_mark_eV": -2.8}}, "states_at_the_fermi_level_per_eV_per_atom": 0.79, "mean_states_per_eV_per_atom_in_ranges_from_the_fermi_level": {"−1.5 to 0 eV": 0.63, "−0.3 to 0 eV": 0.94, "0 to 0.3 eV": 0.6, "0 to 1.5 eV": 0.62}, "shares_at_the_fermi_level_percent": {"Fe 3d": 65, "Co 3d": 22, "B 2p": 6, "P 3p": 3, "the rest": 5}, "states_at_the_fermi_level_per_eV_per_atom_of_its_element": {"Fe 3d": 1.02, "Co 3d": 1.37, "B 2p": 0.18, "P 3p": 0.17}}, "structure": {"cell": {"a": 5.398, "c": 10.393}, "sites": [["Fe", "16l", 0.1682, 0.6682, 0.14], ["Co", "4c", 0, 0, 0], ["B", "8h", 0.3795, 0.8795, 0], ["P", "4a", 0, 0, 0.25]], "relaxed_in": "r²SCAN", "starting_structure": "a calculated one from the Materials Project"}, "ground_state": {"method": "r²SCAN", "program": "our DFT code", "energy_above_hull_meV_per_atom": 59, "magnetic_order": "ferromagnetic"}, "notes_on_the_results": {"notes": ["Within 1.5 eV of the Fermi level the density of states, per eV and atom and averaged over about 0.1 eV, is highest (0.95) at −0.10 eV. It stays above half of that from −0.78 to +1.13 eV. Within 1.5 eV of the Fermi level it is lowest (0.33) at −0.95 eV."]}, "run_times": {"this_property": ["Our DFT code, r²SCAN single point with density of states (16 atoms, 8×8×8 k-mesh, 14×14×14 k-mesh for the density of states, spin-polarised): 52 s on 16 vCPUs (AMD EPYC)."]}}